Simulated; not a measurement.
{"formula": "Sn3N4", "space_group": "Fd-3m", "property": "the elastic constants, and the bulk, shear and Young's moduli", "method": {"name": "small strains, starting from the crystal as relaxed in vdW-DF-cx", "program": "VASP 6.6.1", "run_in": "vdW-DF-cx", "as_run": ["VASP strained the relaxed crystal, in vdW-DF-cx."], "in_general": "The cell is strained slightly along each independent direction, its atoms are relaxed, and the elastic constants are read from the stresses, in the ground state's own method and magnetic order. The moduli are Hill's means for a dense polycrystal at 0 K. They say how a perfect crystal gives at first, and nothing of when it yields or breaks. Our DFT code, VASP or ABINIT gives the forces and stresses, and our own scripts fit the constants to them. Outside our DFT code they also relax the atoms, and they correct VASP's stress for its cutoff."}, "notes": ["VASP strained the relaxed crystal, in vdW-DF-cx."], "values": {"bulk_modulus_in_GPa": 174, "shear_modulus_in_GPa": 96, "Young's_modulus_in_GPa": 244}, "structure": {"origin_choice": 2, "cell": {"a": 9.056}, "sites": [["Sn", "8a", 0.125, 0.125, 0.125], ["Sn", "16d", 0.5, 0.5, 0.5], ["N", "32e", 0.259, 0.259, 0.259]], "relaxed_in": "vdW-DF-cx", "starting_structure": "a calculated one from the Materials Project"}, "notes_on_the_results": {"notes": ["Elastic constants in GPa (atoms relaxed under strains of about 1%): C₁₁ = 258, C₁₂ = 132, C₄₄ = 128.", "A polycrystal, by Hill's mean: bulk modulus 174 GPa, shear modulus 96.5 GPa, Young's modulus 244 GPa, Poisson's ratio 0.27."]}, "run_times": {"this_calculation": ["The learned potential PET-OMat, finite-difference Hessian to precondition DFT's relaxation, 2 runs (14 atoms): 9 to 10 s each on 4 vCPUs (Intel Xeon).", "VASP, vdW-DF-cx relaxation in a fixed cell for the elastic constants, 2 runs (14 atoms, 9×9×9 k-mesh, 3 steps): 15 to 16 min each on 16 vCPUs (AMD EPYC).", "Together these used 8.4 vCPU-hours."]}}